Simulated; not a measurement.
{"formula": "Y2AgP2O", "space_group": "C2/m", "property": "relaxed structure and formation energy", "method": {"name": "r²SCAN", "program": "dft", "known_error": "On compounds other than oxides and halides in our tests, it missed measured formation enthalpies by 0.06 eV per atom and volumes by 1.6% on average. Its competing phases and elements may have used any of our builds. Put on one zero, their energies agreed within 0.13 meV per atom in nine of ten, but about one magnetic run in fifty ended in another state."}, "notes": ["The hull is built from a list of measured and predicted phases of these elements, in the same method. Most of those were relaxed by a learned potential and then loosely by DFT, which in a few left the potential's cell as it was.", "In our tests the cohesive energies of 22 transition metals missed by 0.4 eV per atom on average, and a compound carries its elements' errors in proportion.", "A label such as Y1 counts that element's sites, in the structure's order.", "Our list of phases has no other structure of this formula, so none was compared.", "r²SCAN puts Cu's and Ag's filled d levels too high, so such a compound's gap is typically 0.6 to 1.1 eV too narrow, and can close."], "caution": "Some of these results are doubtful; see the notes after them.", "values": {"formation_energy_eV_per_atom": -1.825, "energy_above_hull_meV_per_atom": 92, "cohesive_energy_eV_per_atom": 5.28, "band_gap_eV": 0.11, "gap_is_direct": false, "least_direct_gap_eV": 0.18, "density_g_per_cm3": 5.39, "volume_Å3_per_atom": 18.66, "magnetic_order": "none", "dimensions_of_bonding": 3, "is_polar": false, "nearest_neighbours_Å": {"Y–O": 2.21, "P–P": 2.24, "Ag–P": 2.47}, "neighbours": {"Y1": "3 O (2 at 2.25 and 1 at 2.37 Å) and 4 P (1 at 2.93, 1 at 2.99 and 2 at 3.20 Å) [1 more P at 3.64 Å]", "Y2": "1 O at 2.21 Å, 6 P (4 at 2.85 and 2 at 3.13 Å) and 3 Ag (1 at 3.03 and 2 at 3.21 Å)", "Ag": "4 P (1 at 2.47, 2 at 2.59 and 1 at 2.76 Å), 2 Ag at 3.01 Å and 3 Y (1 at 3.03 and 2 at 3.21 Å) [AgP₄ tetrahedron, uneven bonds, angles 102 to 114°]", "P1": "3 Ag (2 at 2.59 and 1 at 2.76 Å) and 4 Y (2 at 2.85, 1 at 2.93 and 1 at 2.99 Å)", "P2": "1 P at 2.24 Å, 1 Ag at 2.47 Å (P–P–Ag 113°) and 6 Y (2 at 2.85, 2 at 3.13 and 2 at 3.20 Å)", "O": "4 Y (1 at 2.21, 2 at 2.25 and 1 at 2.37 Å)"}, "shortest_distances_of_other_pairs_Å": {"Y–Y": 3.59}, "lowest_mixture_of_other_formulas": [{"formula": "YP", "space_group": "Fm-3m", "share_of_atoms": 0.583, "formation_energy_eV_per_atom": -1.872, "structure_is_from": "the Materials Project"}, {"formula": "YPO4", "space_group": "I4_1/amd", "share_of_atoms": 0.25, "formation_energy_eV_per_atom": -3.301, "structure_is_from": "the Materials Project"}, {"formula": "Ag", "share_of_atoms": 0.167}], "energy_above_that_mixture_meV_per_atom": 92}, "structure": {"cell": {"a": 14.785, "b": 4.062, "c": 10.634, "beta": 135.46}, "sites": [["Y", "4i", 0.124, 0, 0.3079], ["Y", "4i", 0.1809, 0, 0.7024], ["Ag", "4i", 0.3574, 0, 0.1042], ["P", "4i", 0.1432, 0, 0.0467], ["P", "4i", 0.4653, 0, 0.5651], ["O", "4i", 0.2863, 0, 0.6257]], "relaxed_in": "r²SCAN", "before_relaxation": {"source": "a guess, made by putting other elements into a structure that a learned potential had relaxed, and scaling its cell", "space_group": "C2/m", "cell": {"a": 14.785, "b": 4.162, "c": 9.734, "beta": 130.72}, "sites": [["Y", "4i", 0.1345, 0, 0.314], ["Y", "4i", 0.1718, 0, 0.7326], ["Ag", "4i", 0.4118, 0, 0.122], ["P", "4i", 0.1541, 0, 0.0349], ["P", "4i", 0.4547, 0, 0.5511], ["O", "4i", 0.2772, 0, 0.6283]]}}, "notes_on_the_results": {"notes": ["DFT reaches this structure both by itself and after a learned potential has taken the relaxation's first steps. No distortion of lower symmetry was looked for, except any that an order of spins or orbitals brings, so the crystal may be unstable against one.", "With a gap as narrow as this crystal's, r²SCAN can put the wrong valley lowest, as it does in Ge.", "The crystal's relaxation moved far from the starting structure.", "Through its 4 P and 3 O, Y1 shares a face with 1 Y, edges with 8 Y and 2 Ag, and corners with 6 Y and 4 Ag. Through its 6 P and 1 O, Y2 shares faces with 4 Y, edges with 5 Y and 3 Ag, and corners with 6 Y and 4 Ag. Through its 4 P, Ag shares edges with 5 Y and 2 Ag, and corners with 8 Y and 2 Ag (Ag–P–Ag 104°).", "The formation energy is relative to hcp Y (ferromagnetic in r²SCAN, unlike the real metal; the moments lower that metal by about 40 meV per Y atom), fcc Ag, black P (measured enthalpies usually start from red P or else from white P, which lies higher) and O₂ molecules.", "No moments survive from a start with parallel spins.", "The band gap is indirect, from a point near k = (0, 0.1, 0) to Γ. At their nearest, the two edges' k-points lie 0.15 Å⁻¹ apart. The least direct gap lies at a point near k = (0, 0.01, 0). Here k is in the reciprocal axes of the conventional cell."]}, "run_times": {"relaxation_and_ground_state": ["The learned potential PET-MAD, first guess at the structure, which DFT may not use (12 atoms): 14 s on 4 vCPUs (AMD EPYC).", "r²SCAN single point, 7 runs (12 atoms): from 11 s (48 k-points, light settings) to 26 s (192 k-points) on 4 vCPUs (AMD EPYC), summing to 2.3 min.", "r²SCAN relaxation (12 atoms, 81 k-points, 7 steps): 8 s on 16 vCPUs (AMD EPYC).", "r²SCAN relaxation, 2 runs (12 atoms): 16 s (48 k-points, 2 steps) and 24 s (40 k-points, 8 steps) on 4 vCPUs (AMD EPYC).", "r²SCAN single point with band energies (12 atoms, 120 k-points, bands at 169 k-points): 15 s on 16 vCPUs (AMD EPYC).", "r²SCAN single point with band energies, 4 runs (12 atoms, 120 k-points): from 15 s (bands at 15 k-points) to 22 s (bands at 30 k-points) on 4 vCPUs (AMD EPYC), summing to 74 s.", "Together these used 24 vCPU-minutes."]}}